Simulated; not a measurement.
{"step": "TiF4* → TiF3* + F*", "covered_by": "Cl*, 14 in the cell, or 10.3 a nm²", "face": "C54-TiSi₂(111)", "about": "Part of a network of reactions for the thermal atomic layer deposition of TiSi2 on itself. The slab was cut from the crystal at rev-vdW-DF2's lattice (a = 4.805, b = 8.267, c = 8.541 Å), and is 6.9 Å thick, with its lowest 42% of atoms held and Si outermost. In rev-vdW-DF2 it had the lowest surface energy of 26 endings of 9 low-index faces that aren't polar, each in its smallest cell, at chemical potentials midway between those of the film's equilibria with its two neighbouring solids. In rev-vdW-DF2's tests of this slab with Cl, CO and an adatom, a finer k-mesh than the energies' moved an energy of adsorption by up to 0.01 eV (1.1%), a wider cell (where the site was the same) by 0.006 eV (0.5%), and more held layers by 0.04 eV (3.5%), where the percentages are of those energies' mean size. The film is taken to be this form of the crystal, though it may grow in another, or be amorphous.", "method": "Plane-wave PAW DFT in our DFT code. rev-vdW-DF2 made the structures and vibrations, from starts that learned potentials proposed, and r²SCAN+rVV10, optB88-vdW and RPBE are single points on those structures. optB88-vdW is close kin to rev-vdW-DF2, so their agreement shows little. RPBE has no dispersion, so it binds large fragments too weakly, to the slab and to each other. A star marks what is adsorbed. Energies are electronic, with no zero-point energy unless they say so. PET-MAD ran with D3 dispersion. The slab is Ti24Si48, with its lowest 30 atoms held, in a cell of 1.36 nm² by 25 Å, with a dipole correction. Its k-mesh is 2×2 shifted for structures and 3×3 for energies, which are extrapolated from a Gaussian smearing of 0.2 eV. Each energy had a search for lower electronic states. rev-vdW-DF2's also tested for a magnet, and the other methods have spin only where it found one. In a bond or a structure the slab's atoms are marked (s) and the layer's (l), and z is from the slab's highest atom under the layer alone. Atoms count as bonded within 1.22 times the sum of their covalent radii plus 0.1 Å, and hollows of different stacking aren't told apart. Wavenumbers are with the slab held still, so by the reduced mass the stretch of a bond to one of its atoms is too low, by up to about half where that atom is much the lighter. The layer is held still too, so the stretch of a heavy atom's bond to one of its light atoms can be several times too low. The layer's copies are spectators, and whatever the equation names is added to them. Every structure has that same count, which stay whole on the slab but are arranged anew, and its energy is taken against the layer alone, as its own search arranged it, which needn't be the lowest way. What is added can squeeze the spectators into the rest of a small cell, which can cost more than on a wide face at this coverage. Only a metal atom that is added, bare or in a complex, may bond to spectators, and not if one of its ligands is their like. Any other bond to one counts as another species, and so as another step. Whether such a layer would form, or last at a process's temperature, isn't tested here. Each reactant and product is at its lowest found, in a cell of its own with the whole layer. But TiF4* was sought by landing the free molecule, so a lower form may lie behind a barrier. A path may pass through such a form, and the values still count from the given one.", "the_layer_alone_in_rev-vdW-DF2": {"copies_by_their_bonds": {"Cl to 1 Si and 1 Ti": 6, "Cl to 1 Si": 6, "Cl to 1 Si and 2 Ti": 2}, "it_rebuilds_the_face": "It moves atoms of the slab by up to about 1.6 Å."}, "search": "The learned potential PET-MAD began 18 scans and 40 guesses with the bonds half made, tried tops in 96 further arrangements of the spectators, and refined the lowest. DFT tried 2 of its lowest paths, and a lower one may exist. Moves between sites, of the spectators too, are taken to be faster than the step.", "known_errors": ["Against 15 barriers of small molecules on Ru, Rh, Ir and NiAl, derived from measurements (three are those of functionals that match molecular beams, one of them RPBE), the mean absolute error was 0.41 eV (46% of the mean size) in rev-vdW-DF2, 0.50 (55%) in r²SCAN+rVV10, 0.35 (39%) in optB88-vdW and 0.16 (18%) in RPBE. On average rev-vdW-DF2 put the 7 from the gas 0.56 eV (77%) too low, the 5 splittings on the surface 0.29 eV (31%) too low and the 3 recombinations 0.28 eV (22%) too high. In rev-vdW-DF2, 29 differences between them of over 0.2 eV (0.87 on average) were 58% off, and 86% had the right sign. So rev-vdW-DF2 missed our pass mark (0.2 eV and 25%, with differences under 50% off and 85% right in sign). RPBE met it. Trends between faces are barely tested. No measured case had a halogen, a precursor or a large ligand, or was on Mo or a silicide.", "In all 26 whole reactions that were checked against tabulated enthalpies (of metal halides, carbonyls and RuO₄), all four methods put the way from the gaseous precursor to the film too far uphill, by a mean 1.6 to 1.9 eV a molecule (47% to 57% of the mean size). Their spread doesn't show this error, and how it's shared among the steps is unknown.", "That check is of clean faces. Among spectators only two values were checked, water's binding among O on Ru and CO's barrier to burning among O on Rh (with 0.44 of a layer, against the measured 0.5), and the mean absolute error was 0.18 eV (20% of the mean size) in rev-vdW-DF2, 0.33 (37%) in r²SCAN+rVV10, 0.18 (21%) in optB88-vdW and 0.27 (30%) in RPBE. These are too few for a pass.", "A lower arrangement may exist. A fragment that is no step's reactant has seldom had such a start.", "It found one for 1 of the 2 that had none.", "In 14 random cases with no spin in the narrower cells, VASP's r²SCAN+rVV10 gave the saddles' heights over their two ends within 0.008 eV of this program's on average (1.0% of their mean size), and 0.04 eV at worst."], "outcome": "On the lowest proposed path DFT couldn't converge this step's saddle, so the barrier is only an estimate, which may be too high or too low. The top is no stationary point: DFT relaxed it with its reacting coordinates held where PET-MAD's path was highest, and with springs on any other bond within the adsorbate that was about to part. Its distances from the slab were held too, as a first relaxation slid away from that point or was otherwise unsound. ", "top_above_the_free_molecule_eV": {"clean": {"rev-vdW-DF2": -0.05, "r²SCAN+rVV10": -0.12, "optB88-vdW": -0.19, "RPBE": 0.68}}, "in_rev-vdW-DF2": {"apart": {}, "at_the_top": {"bonds_to_the_slab_Å": {"Ti1–Si(s)": [2.83], "F3–Si(s)": [1.89], "F3–Ti(s)": [2.15]}, "own_bonds_Å": {"Ti1–F2": 1.76, "Ti1–F3": 2.47, "Ti1–F4": 1.75, "Ti1–F5": 1.77}, "bader_charge_e": -0.51, "bader_charges_e": {"Ti1": 2.11, "F2": -0.59, "F3": -0.85, "F4": -0.59, "F5": -0.59}, "work_function_eV": {"the_layer_alone": 5.46, "with_it": 5.63}, "wavenumbers_cm-1": "67i 71 87 107 120 141 176 202 228 241 257 347 689 713 738", "to_the_nearest_spectators_Å": ["F3–Cl(l) 2.71", "F4–Cl(l) 2.81", "Ti1–Cl(l) 2.97"]}}, "notes": ["In rev-vdW-DF2 the reactant's state has a rearranged layer and slab, which by themselves lie 0.79 eV below those against which the top is taken. The path wasn't joined to it, so no energy or rate is taken from that state."], "notes_on_the_results": {"doubts": ["The top, with the layer, moves an atom of the slab by about 2.01 Å, so it doesn't simply lie on the face as that was cut."]}, "run_times": ["a search for a fragment's layers with the learned potential PET-MAD (96 atoms): 2,036 s on 16 vCPUs (AMD EPYC).", "anneals by molecular dynamics, and relaxations with a learned potential, and not DFT (86 atoms): 77 s on one shared H100.", "relaxations with a learned potential, and not DFT (86 atoms): 2 s on one shared H100.", "rev-vdW-DF2 relaxation of a slab in our DFT code, 5 runs (86 atoms): 74 to 337 s each on 16 vCPUs (AMD EPYC, Intel Xeon).", "rev-vdW-DF2 single point on a slab in our DFT code, with a search for lower electronic states, 4 runs (86 to 91 atoms): 26 to 376 s each on 16 vCPUs (AMD EPYC, Intel Xeon).", "a search for a fragment's poses with the learned potential PET-MAD (77 atoms): 399 s on 16 vCPUs (AMD EPYC).", "a search for a step's saddles with the learned potential PET-MAD, 2 runs (77 to 91 atoms): 1,750 to 2,348 s each on 16 vCPUs (AMD EPYC).", "a search for a fragment's poses among spectators with the learned potential PET-MAD (91 atoms): 413 s on 16 vCPUs (AMD EPYC).", "rev-vdW-DF2 search for a saddle and its ends in our DFT code, with the learned potential PET-MAD choosing the steps (91 atoms): 2,044 s on 16 vCPUs (AMD EPYC).", "r²SCAN+rVV10 single point on a slab in our DFT code, with a search for lower electronic states, 2 runs (86 to 91 atoms): 192 to 252 s each on 16 vCPUs (AMD EPYC, Intel Xeon).", "optB88-vdW single point on a slab in our DFT code, with a search for lower electronic states, 2 runs (86 to 91 atoms): 93 to 101 s each on 16 vCPUs (Intel Xeon).", "RPBE single point on a slab in our DFT code, with a search for lower electronic states, 2 runs (86 to 91 atoms): 42 to 60 s each on 16 vCPUs (AMD EPYC).", "rev-vdW-DF2 relaxation of a held top in our DFT code, with the learned potential PET-MAD choosing the steps (91 atoms): 71 s on 16 vCPUs (AMD EPYC).", "rev-vdW-DF2 force constants of an adsorbate by finite differences in our DFT code (91 atoms): 423 s on 16 vCPUs (AMD EPYC)."]}